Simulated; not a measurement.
{"formula": "Be3(AsO4)2·2H2O", "space_group": "C2/c", "property": "dielectric response", "method": {"name": "r²SCAN perturbation theory, at 0 K", "program": "dft"}, "notes": ["Harmonic stretches of bonds to H lie several per cent above the real ones.", "Any group that turns in the real crystal, and would add to the static permittivity, is held here in one orientation.", "The indices and the reflectance, at normal incidence, hold well below the gap and above the vibrations, and the polarisability is by Clausius and Mossotti's relation. A single permittivity is a mean over directions, and the single index and the reflectance follow from the mean electronic permittivity. The principal indices are listed lowest first, and the birefringence is their spread.", "Tensors have x along a and y in the plane of a and b, and a Born tensor is that of the atom at its site's listed position, with a row for each direction of the field. An element's sites are numbered in the structure's order.", "The listed frequencies are harmonic, at Γ and transverse, with each degenerate set given once. Stability away from Γ wasn't calculated.", "The remaining notes are on the crystal's structure and ground state.", "The gap in r²SCAN is typically 20 to 30% too narrow, by our tests."], "structure": {"cell": {"a": 16.351, "b": 4.655, "c": 9.877, "beta": 93.78}, "sites": [["Be", "4e", 0, 0.1916, 0.25], ["Be", "8f", 0.2472, 0.0543, 0.1611], ["H", "8f", 0.0647, 0.3983, 0.6909], ["H", "8f", 0.0935, 0.3316, 0.1052], ["As", "8f", 0.1545, 0.0522, 0.4018], ["O", "8f", 0.0479, 0.418, 0.1519], ["O", "8f", 0.0609, 0.0224, 0.8337], ["O", "8f", 0.1645, 0.0751, 0.0606], ["O", "8f", 0.1764, 0.4024, 0.3995], ["O", "8f", 0.2244, 0.1108, 0.8021]], "relaxed_in": "r²SCAN", "starting_structure": "a measured one from the Crystallography Open Database"}, "values": {"static_permittivity": 6.04, "electronic_permittivity": 2.62, "ionic_permittivity": 3.42, "refractive_index": 1.62, "principal_refractive_indices": [1.612, 1.619, 1.625], "birefringence": 0.013, "reflectance_below_the_gap": 0.056, "electronic_polarisability_Å3_per_formula_unit": 15.7, "static_permittivity_tensor": [[5.49, 0, -0.17], [0, 5.52, 0], [-0.17, 0, 7.12]], "electronic_permittivity_tensor": [[2.6, 0, 0.01], [0, 2.64, 0], [0.01, 0, 2.62]], "born_charges_e": [{"site": "Be1", "mean": 1.93, "tensor": [[2.42, 0, 0.43], [0, 1.69, 0], [0.18, 0, 1.67]]}, {"site": "Be2", "mean": 1.93, "tensor": [[1.77, 0.23, -0.13], [-0.26, 1.98, 0.24], [0.27, -0.26, 2.05]]}, {"site": "H1", "mean": 0.53, "tensor": [[0.39, 0.01, 0.07], [0.05, 0.7, -0.1], [0.04, -0.12, 0.51]]}, {"site": "H2", "mean": 0.7, "tensor": [[0.79, -0.41, -0.26], [-0.42, 0.67, 0.15], [-0.39, 0.29, 0.63]]}, {"site": "As", "mean": 3.45, "tensor": [[3.36, 0.17, 0.07], [0.03, 3.47, 0], [0.15, -0.13, 3.52]]}, {"site": "O1", "mean": -1.06, "tensor": [[-1.07, 0.06, 0.25], [0.16, -1.11, 0.03], [0.3, -0.02, -1.01]]}, {"site": "O2", "mean": -1.55, "tensor": [[-2.07, -0.19, -0.66], [-0.09, -1.24, -0.04], [-0.5, -0.11, -1.35]]}, {"site": "O3", "mean": -1.64, "tensor": [[-1.46, 0.19, -0.18], [0.17, -1.3, -0.31], [-0.37, -0.36, -2.17]]}, {"site": "O4", "mean": -1.56, "tensor": [[-1.45, -0.44, 0.12], [-0.65, -2.08, 0.2], [0.03, 0.06, -1.16]]}, {"site": "O5", "mean": -1.76, "tensor": [[-1.47, -0.34, 0.5], [-0.41, -1.94, 0.01], [0.39, -0.16, -1.85]]}], "infrared_active_frequencies_cm-1": [91, 137, 139, 158, 164, 170, 177, 192, 227, 244, 257, 278, 289, 308, 309, 355, 367, 372, 390, 415, 439, 453, 461, 464, 476, 500, 560, 634, 671, 676, 682, 707, 710, 718, 734, 750, 763, 767, 801, 816, 859, 902, 916, 929, 946, 968, 988, 1006, 1617, 1635, 3287, 3312, 3663, 3668], "permittivity_that_each_adds": [0.52, 0.02, 0.0, 0.14, 0.06, 0.15, 0.01, 0.01, 0.14, 0.04, 0.0, 0.0, 0.07, 0.03, 0.08, 0.18, 0.01, 0.05, 0.28, 0.01, 0.09, 0.14, 0.06, 0.0, 0.04, 0.0, 0.02, 0.01, 0.06, 0.09, 0.08, 0.05, 0.07, 0.11, 0.07, 0.02, 0.07, 0.04, 0.01, 0.18, 0.13, 0.11, 0.04, 0.01, 0.04, 0.03, 0.0, 0.01, 0.0, 0.0, 0.02, 0.01, 0.0, 0.01], "other_optical_frequencies_cm-1": [50, 81, 102, 118, 130, 142, 152, 166, 174, 185, 195, 202, 248, 255, 267, 280, 298, 315, 334, 347, 350, 397, 425, 441, 455, 479, 485, 486, 514, 535, 629, 674, 682, 684, 712, 721, 746, 752, 752, 775, 781, 791, 836, 862, 886, 915, 925, 932, 936, 977, 991, 1615, 1639, 3298, 3310, 3667, 3668], "highest_polar_longitudinal_frequency_cm-1": 3682}, "ground_state": {"method": "r²SCAN", "program": "dft", "energy_above_hull_meV_per_atom": 0, "magnetic_order": "none"}, "notes_on_the_results": {"notes": ["Of the 3.42 that the ions add to the mean permittivity, 0.52 comes from the vibration at 91 cm⁻¹ (kinetic energy 70% O and 21% As) and 0.28 from that at 390 cm⁻¹ (69% O and 14% As). The polar vibrations' mean frequency, weighted by what each adds and taken over inverse squares, is 195 cm⁻¹.", "The lowest optical vibration's kinetic energy is 59% O and 33% As, and the highest one's 94% H.", "The structure's symmetry forbids piezoelectricity."], "on_the_method": {"known_error": "In our tests against measurements, in r²SCAN, electronic permittivities of main-group and closed-shell compounds were typically 4% too high (65 crystals), and static ones under 20 were 4% off (85, mostly measured at room temperature), but no tested crystal was molecular or hydrogen-bonded."}}, "run_times": {"this_property": ["r²SCAN DFPT Γ-point phonons, permittivity and Born charges with their ground state (38 atoms, 30 k-points, further k-points of its own for the field's response): 2.4 min on 16 vCPUs (Intel Xeon)."]}}